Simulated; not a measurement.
{"material": "amorphous Al₀.₉Ga₀.₁O₁.₅ on Si", "family": "amorphous insulators on silicon, germanium and other cubic channels", "design": {"channel": "Si", "host": "Al", "guest": "Ga", "share": 0.1, "nitrogen": 0}, "what": "one periodic stack of amorphous Al₀.₉Ga₀.₁O₁.₅ and Si(001), with two interfaces", "formula": "Al49Ga5O97Si88", "method": "A stack is periodic, with two abrupt interfaces on Si(001), and has no native oxide, interlayer, hydrogen or fixed charge. The insulator has just enough extra anions to take the electrons of the faces' cut bonds. The insulator was melted and quenched between the faces by the learned potential PET-MAD, with every mass set to 25 u, under restraints that keep the channel whole, its back bonds free of anions, the anions apart and the film unpolarised. Then r²SCAN relaxed it for up to about eight steps at one k-point, with the channel's inner planes held, and lined up the two sides by the potentials at their atoms. The insulator's edges are medians over 6 cells of the glass alone, which PET-MAD quenched and r²SCAN relaxed. They are from PBE0 with 1/ε∞ of exact exchange, in one snapshot of PET-MAD's zero-point and 300 K vibrations. The channel's edges are HSE06's at r²SCAN's lattice, with the valence edge raised as spin–orbit coupling raises r²SCAN's. The code is our DFT code, but for the channel's lattice and spin–orbit shift and the glass's ε∞, which are VASP's.", "check_against_measurements": {"summary": "This method failed its check, against internal photoemission from one group on 12 channels and photoemission from seven groups on silicon. Between channels, a change in the insulator's conduction edge over the channel's valence edge was 0.68 eV off (root mean square), where 0.5 was allowed and predicting no change gives 0.70. A change of insulator was 0.69 eV off for electrons, against 0.64, and 0.87 for holes, against 0.92. Without silica, both were about twice as far off as predicting no change. Against internal photoemission, the conduction edges of insulators other than silica lay 0.5 eV too low on silicon, on average, and 0.5 eV too high on germanium. Barriers for holes were 0.7 eV too high on average, and Al₂O₃'s and HfO₂'s on silicon 0.9 to 2.3 eV too high. Nine of the alloy channels weren't compared, SiGe among them. The channel's gap, which the barrier for electrons subtracts, is unchecked, as are the density, the permittivity and the bonds.", "properties": {}}, "caveats": ["The potential feels no long-range field, and it sets where the ions near the interface end up, and so the interface's dipole. Melting eight pairs again in r²SCAN moved their mean barriers by up to 0.7 eV, and the standard errors leave that out.", "A stack has a gap if r²SCAN gives it over 0.3 eV at its one k-point. The others are averaged in, and the mean is unsound if they are the majority.", "By our own rule, a cell is partly crystallised if its cations' strongest Bragg peak is over half a perfect crystal's. Glassy ones have 0.15 to 0.4 of it, and some lie between.", "The hybrid's gaps of these glasses can miss those of real films by about 2 eV either way. Silica's is 9.9 eV against a measured 8.9 (Afanas'ev and Stesmans, 2000)."], "why_null": "On silicon, melts by this potential put the conduction edges of Al₂O₃, AlN and ZrO₂ 0.9 to 1.7 eV below those from internal photoemission, so such melts' barriers are left null where the cations are mostly Al or mostly Zr.", "against_photoemission": "This very pair wasn't compared. In the check's Al₂O₃ on Si, the insulator's conduction edge over the channel's valence edge is 1.37 eV below the median of 4 series of measurements (whose values span 0.6 eV), and the barrier for holes is 1.87 eV above the median of 6 series of measurements (whose values span 1.0 eV). This design may miss by another amount.", "this_stack": {"electron_barrier_ev": null, "hole_barrier_ev": null, "r2scan_gap_at_one_k_point_ev": 0.54}, "mean_of_all_stacks": {"electron_barrier_ev": null, "hole_barrier_ev": null, "percent_with_a_gap": 80.0}, "partly_crystallised": false, "strongest_bragg_peak_of_the_cations": 0.138, "mean_atom_of_the_channel_faces": {"bonds_to_insulator_anions": 2.0, "bonds_to_insulator_cations": 0.0, "bonds_along_the_face": 0.0, "share_with_under_four_bonds": 0.0}, "largest_force_left_ev_angstrom": 0.094, "quench_ps": 14.4, "structure_from_learned_potential": {"lattice_angstrom": [[10.88, 0.0, 0.0], [0.0, 10.88, 0.0], [0.0, 0.0, 30.989]], "sites_fractional": [["Si", 0.02, 0.0194, 0.4397], ["Si", 0.2304, 0.225, 0.4402], ["Si", 0.0265, 0.5098, 0.4417], ["Si", 0.2221, 0.7293, 0.4473], ["Si", 0.5247, 0.0119, 0.4353], ["Si", 0.7186, 0.2334, 0.4338], ["Si", 0.5158, 0.5224, 0.4429], ["Si", 0.7285, 0.7265, 0.4365], ["Si", 0.132, 0.3739, 0.3962], ["Si", 0.374, 0.1203, 0.3955], ["Si", 0.1246, 0.8711, 0.398], ["Si", 0.3687, 0.628, 0.4003], ["Si", 0.6117, 0.3785, 0.3942], ["Si", 0.8779, 0.1294, 0.3963], ["Si", 0.6279, 0.8705, 0.3922], ["Si", 0.8794, 0.6179, 0.3974], ["Si", 0.0015, 0.2537, 0.3518], ["Si", 0.2491, 0.9949, 0.3521], ["Si", 0.9985, 0.7489, 0.3526], ["Si", 0.2538, 0.5013, 0.3526], ["Si", 0.4936, 0.2484, 0.3507], ["Si", 0.7539, 0.0012, 0.3512], ["Si", 0.4943, 0.7473, 0.352], ["Si", 0.7501, 0.498, 0.3521], ["Si", 0.125, 0.125, 0.3072], ["Si", 0.375, 0.375, 0.3072], ["Si", 0.125, 0.625, 0.3072], ["Si", 0.375, 0.875, 0.3072], ["Si", 0.625, 0.125, 0.3072], ["Si", 0.875, 0.375, 0.3072], ["Si", 0.625, 0.625, 0.3072], ["Si", 0.875, 0.875, 0.3072], ["Si", 0.0, 0.0, 0.2633], ["Si", 0.25, 0.25, 0.2633], ["Si", 0.0, 0.5, 0.2633], ["Si", 0.25, 0.75, 0.2633], ["Si", 0.5, 0.0, 0.2633], ["Si", 0.75, 0.25, 0.2633], ["Si", 0.5, 0.5, 0.2633], ["Si", 0.75, 0.75, 0.2633], ["Si", 0.125, 0.375, 0.2194], ["Si", 0.375, 0.125, 0.2194], ["Si", 0.125, 0.875, 0.2194], ["Si", 0.375, 0.625, 0.2194], ["Si", 0.625, 0.375, 0.2194], ["Si", 0.875, 0.125, 0.2194], ["Si", 0.625, 0.875, 0.2194], ["Si", 0.875, 0.625, 0.2194], ["Si", 0.0, 0.25, 0.1755], ["Si", 0.25, 0.0, 0.1755], ["Si", 0.0, 0.75, 0.1755], ["Si", 0.25, 0.5, 0.1755], ["Si", 0.5, 0.25, 0.1755], ["Si", 0.75, 0.0, 0.1755], ["Si", 0.5, 0.75, 0.1755], ["Si", 0.75, 0.5, 0.1755], ["Si", 0.125, 0.125, 0.1317], ["Si", 0.375, 0.375, 0.1317], ["Si", 0.125, 0.625, 0.1317], ["Si", 0.375, 0.875, 0.1317], ["Si", 0.625, 0.125, 0.1317], ["Si", 0.875, 0.375, 0.1317], ["Si", 0.625, 0.625, 0.1317], ["Si", 0.875, 0.875, 0.1317], ["Si", 0.9971, 0.0006, 0.0865], ["Si", 0.2536, 0.2485, 0.0852], ["Si", 0.0, 0.4954, 0.0876], ["Si", 0.2519, 0.7507, 0.0881], ["Si", 0.4999, 0.0001, 0.0861], ["Si", 0.7493, 0.2525, 0.0849], ["Si", 0.498, 0.4996, 0.0869], ["Si", 0.75, 0.7548, 0.0867], ["Si", 0.1237, 0.3725, 0.0415], ["Si", 0.3787, 0.1216, 0.0386], ["Si", 0.1243, 0.8712, 0.0447], ["Si", 0.3759, 0.6281, 0.0434], ["Si", 0.6179, 0.3774, 0.04], ["Si", 0.8768, 0.127, 0.0401], ["Si", 0.6275, 0.882, 0.0406], ["Si", 0.8744, 0.6224, 0.0453], ["Si", 0.0283, 0.2222, 0.9947], ["Si", 0.2319, 0.0055, 0.9988], ["Si", 0.0187, 0.7252, 0.0022], ["Si", 0.2283, 0.5235, 0.0012], ["Si", 0.5154, 0.2361, 0.9918], ["Si", 0.7295, 0.0318, 0.9949], ["Si", 0.5226, 0.7311, 0.9993], ["Si", 0.7306, 0.524, 0.9999], ["Ga", 0.4329, 0.1131, 0.7963], ["Al", 0.2746, 0.1692, 0.8584], ["O", 0.489, 0.6899, 0.8244], ["O", 0.8135, 0.6303, 0.6152], ["O", 0.3615, 0.5165, 0.7834], ["O", 0.3279, 0.7879, 0.7142], ["O", 0.1639, 0.071, 0.8813], ["Al", 0.0725, 0.2994, 0.6244], ["O", 0.4015, 0.4689, 0.8744], ["O", 0.8507, 0.4184, 0.862], ["Al", 0.2276, 0.1002, 0.6658], ["Al", 0.2397, 0.488, 0.7483], ["Al", 0.0617, 0.2047, 0.8961], ["O", 0.2362, 0.0049, 0.6211], ["Al", 0.967, 0.7723, 0.9055], ["O", 0.1492, 0.4944, 0.8356], ["Al", 0.8436, 0.3946, 0.6698], ["Al", 0.8651, 0.3613, 0.5144], ["Al", 0.3061, 0.3767, 0.674], ["O", 0.8542, 0.8627, 0.8742], ["O", 0.1962, 0.4016, 0.6313], ["O", 0.6271, 0.6278, 0.9872], ["O", 0.8163, 0.2345, 0.5511], ["Al", 0.7286, 0.7824, 0.7478], ["Al", 0.655, 0.2459, 0.5308], ["O", 0.464, 0.2731, 0.9401], ["O", 0.3182, 0.5228, 0.5629], ["Ga", 0.9563, 0.5724, 0.7428], ["O", 0.2738, 0.7901, 0.4921], ["O", 0.2577, 0.715, 0.8191], ["O", 0.3581, 0.8853, 0.8763], ["O", 0.9548, 0.7828, 0.9603], ["O", 0.0079, 0.0185, 0.5763], ["Al", 0.5356, 0.9568, 0.6076], ["O", 0.7737, 0.9839, 0.5438], ["O", 0.5867, 0.4618, 0.8079], ["Al", 0.9322, 0.6812, 0.6652], ["O", 0.9738, 0.6862, 0.8076], ["Ga", 0.1631, 0.0825, 0.5699], ["O", 0.5999, 0.3752, 0.5624], ["Al", 0.5696, 0.4899, 0.6744], ["Al", 0.2977, 0.5513, 0.8361], ["O", 0.1281, 0.607, 0.7509], ["Ga", 0.7912, 0.9296, 0.6597], ["O", 0.1325, 0.1145, 0.9885], ["O", 0.9751, 0.4254, 0.4818], ["Al", 0.9198, 0.6162, 0.5676], ["O", 0.8184, 0.0824, 0.6314], ["O", 0.46, 0.3936, 0.6484], ["O", 0.2889, 0.4645, 0.9586], ["Al", 0.8669, 0.8064, 0.8214], ["O", 0.4239, 0.8849, 0.5698], ["O", 0.1699, 0.8074, 0.5815], ["Al", 0.5179, 0.5764, 0.7733], ["Al", 0.9778, 0.9872, 0.7518], ["O", 0.4467, 0.8897, 0.6517], ["Al", 0.9159, 0.155, 0.671], ["Al", 0.4557, 0.2424, 0.6206], ["O", 0.6116, 0.8485, 0.8809], ["Al", 0.3783, 0.1892, 0.5219], ["O", 0.6339, 0.1138, 0.4447], ["O", 0.8309, 0.4862, 0.5502], ["O", 0.2696, 0.9467, 0.9525], ["O", 0.9505, 0.4353, 0.7776], ["Al", 0.8538, 0.8797, 0.5126], ["Al", 0.5186, 0.7894, 0.6926], ["O", 0.7133, 0.1098, 0.8709], ["O", 0.7714, 0.7793, 0.4821], ["O", 0.86, 0.9066, 0.7774], ["O", 0.3346, 0.2155, 0.6597], ["O", 0.7614, 0.2706, 0.7934], ["O", 0.0911, 0.696, 0.6705], ["O", 0.1053, 0.8171, 0.8846], ["O", 0.6275, 0.6208, 0.448], ["O", 0.4791, 0.4876, 0.4921], ["Al", 0.0143, 0.8564, 0.5904], ["O", 0.1214, 0.6187, 0.4599], ["Al", 0.48, 0.8924, 0.9156], ["O", 0.5677, 0.7104, 0.7429], ["O", 0.293, 0.2742, 0.4849], ["O", 0.7374, 0.3051, 0.4824], ["O", 0.7021, 0.4328, 0.6455], ["O", 0.9258, 0.6214, 0.8881], ["Al", 0.5648, 0.1703, 0.8946], ["O", 0.6344, 0.3156, 0.8776], ["O", 0.4696, 0.7808, 0.9542], ["O", 0.3063, 0.5294, 0.6978], ["Al", 0.3395, 0.3724, 0.9187], ["O", 0.5842, 0.4551, 0.7301], ["O", 0.5225, 0.2099, 0.7634], ["O", 0.7284, 0.7339, 0.8058], ["O", 0.9995, 0.254, 0.9447], ["O", 0.5441, 0.1148, 0.612], ["O", 0.218, 0.3339, 0.7286], ["O", 0.9648, 0.9574, 0.4824], ["O", 0.2831, 0.0533, 0.53], ["Al", 0.2433, 0.6753, 0.6817], ["O", 0.5948, 0.598, 0.5767], ["O", 0.4364, 0.1512, 0.8555], ["Al", 0.2095, 0.9235, 0.9009], ["Al", 0.6183, 0.3352, 0.7724], ["Al", 0.8043, 0.5217, 0.9028], ["Al", 0.8502, 0.0874, 0.5746], ["Al", 0.1207, 0.7297, 0.7902], ["O", 0.3077, 0.6937, 0.629], ["O", 0.1165, 0.8823, 0.7647], ["Al", 0.2448, 0.3802, 0.5755], ["O", 0.9176, 0.3085, 0.6306], ["O", 0.1263, 0.2562, 0.572], ["O", 0.5717, 0.6531, 0.6613], ["O", 0.5415, 0.0342, 0.9231], ["O", 0.0824, 0.1732, 0.661], ["Al", 0.3147, 0.8555, 0.6131], ["O", 0.2348, 0.0599, 0.7211], ["Al", 0.3617, 0.9081, 0.5158], ["O", 0.6411, 0.1541, 0.9853], ["O", 0.6687, 0.8628, 0.6154], ["O", 0.9138, 0.0137, 0.7008], ["O", 0.5302, 0.1634, 0.5189], ["Al", 0.6586, 0.7028, 0.6149], ["Al", 0.2704, 0.9131, 0.7444], ["Al", 0.1794, 0.1914, 0.7541], ["O", 0.9336, 0.5169, 0.6855], ["O", 0.6747, 0.8735, 0.702], ["O", 0.9304, 0.772, 0.5504], ["O", 0.1242, 0.625, 0.9866], ["O", 0.8565, 0.7035, 0.721], ["O", 0.2647, 0.172, 0.8009], ["O", 0.3831, 0.9407, 0.7866], ["Al", 0.7073, 0.4757, 0.5884], ["O", 0.1218, 0.1252, 0.4536], ["O", 0.9516, 0.2072, 0.8558], ["Al", 0.7284, 0.9641, 0.8969], ["O", 0.7783, 0.9764, 0.95], ["Al", 0.5656, 0.4544, 0.864], ["O", 0.0684, 0.567, 0.5793], ["Al", 0.4844, 0.5007, 0.5473], ["Al", 0.6307, 0.7143, 0.8514], ["Al", 0.3826, 0.8154, 0.8263], ["O", 0.3686, 0.2771, 0.572], ["Al", 0.2082, 0.643, 0.5857], ["O", 0.2216, 0.2882, 0.8915], ["Al", 0.794, 0.2549, 0.8543], ["Ga", 0.9831, 0.5122, 0.8398], ["O", 0.9215, 0.8317, 0.638], ["O", 0.4671, 0.9491, 0.4775], ["Al", 0.9025, 0.2808, 0.7654], ["O", 0.6582, 0.5802, 0.8823], ["O", 0.02, 0.1549, 0.7623], ["O", 0.8564, 0.2743, 0.709], ["O", 0.7897, 0.476, 0.9552]]}, "structure_after_r2scan": {"lattice_angstrom": [[10.88, 0.0, 0.0], [0.0, 10.88, 0.0], [0.0, 0.0, 30.989]], "sites_fractional": [["Si", 0.0214, 0.0198, 0.4406], ["Si", 0.232, 0.2242, 0.4407], ["Si", 0.0293, 0.5103, 0.4411], ["Si", 0.2242, 0.7293, 0.4472], ["Si", 0.5256, 0.0111, 0.4361], ["Si", 0.7186, 0.2316, 0.4328], ["Si", 0.5188, 0.5226, 0.4423], ["Si", 0.7319, 0.7244, 0.4367], ["Si", 0.1349, 0.3736, 0.3965], ["Si", 0.3749, 0.1194, 0.3963], ["Si", 0.1251, 0.8717, 0.3988], ["Si", 0.3706, 0.6285, 0.4008], ["Si", 0.6129, 0.3783, 0.394], ["Si", 0.8794, 0.1285, 0.3968], ["Si", 0.63, 0.8699, 0.3934], ["Si", 0.8808, 0.6169, 0.3974], ["Si", 0.0025, 0.2536, 0.3519], ["Si", 0.2491, 0.995, 0.3521], ["Si", 0.9995, 0.749, 0.3527], ["Si", 0.255, 0.502, 0.3524], ["Si", 0.4937, 0.2479, 0.3508], ["Si", 0.7539, 0.0012, 0.3514], ["Si", 0.496, 0.7482, 0.3521], ["Si", 0.7508, 0.4982, 0.3517], ["Si", 0.125, 0.125, 0.3072], ["Si", 0.375, 0.375, 0.3072], ["Si", 0.125, 0.625, 0.3072], ["Si", 0.375, 0.875, 0.3072], ["Si", 0.625, 0.125, 0.3072], ["Si", 0.875, 0.375, 0.3072], ["Si", 0.625, 0.625, 0.3072], ["Si", 0.875, 0.875, 0.3072], ["Si", 0.0, 0.0, 0.2633], ["Si", 0.25, 0.25, 0.2633], ["Si", 0.0, 0.5, 0.2633], ["Si", 0.25, 0.75, 0.2633], ["Si", 0.5, 0.0, 0.2633], ["Si", 0.75, 0.25, 0.2633], ["Si", 0.5, 0.5, 0.2633], ["Si", 0.75, 0.75, 0.2633], ["Si", 0.125, 0.375, 0.2194], ["Si", 0.375, 0.125, 0.2194], ["Si", 0.125, 0.875, 0.2194], ["Si", 0.375, 0.625, 0.2194], ["Si", 0.625, 0.375, 0.2194], ["Si", 0.875, 0.125, 0.2194], ["Si", 0.625, 0.875, 0.2194], ["Si", 0.875, 0.625, 0.2194], ["Si", 0.0, 0.25, 0.1755], ["Si", 0.25, 0.0, 0.1755], ["Si", 0.0, 0.75, 0.1755], ["Si", 0.25, 0.5, 0.1755], ["Si", 0.5, 0.25, 0.1755], ["Si", 0.75, 0.0, 0.1755], ["Si", 0.5, 0.75, 0.1755], ["Si", 0.75, 0.5, 0.1755], ["Si", 0.125, 0.125, 0.1317], ["Si", 0.375, 0.375, 0.1317], ["Si", 0.125, 0.625, 0.1317], ["Si", 0.375, 0.875, 0.1317], ["Si", 0.625, 0.125, 0.1317], ["Si", 0.875, 0.375, 0.1317], ["Si", 0.625, 0.625, 0.1317], ["Si", 0.875, 0.875, 0.1317], ["Si", 0.9974, 0.0012, 0.0867], ["Si", 0.2514, 0.2503, 0.0856], ["Si", 0.9988, 0.496, 0.0878], ["Si", 0.2507, 0.7525, 0.0884], ["Si", 0.4992, 0.0012, 0.0865], ["Si", 0.7485, 0.2529, 0.0852], ["Si", 0.4965, 0.5012, 0.0873], ["Si", 0.749, 0.7554, 0.0871], ["Si", 0.1224, 0.3739, 0.0415], ["Si", 0.3769, 0.1244, 0.0395], ["Si", 0.1247, 0.8735, 0.0442], ["Si", 0.3742, 0.6301, 0.0439], ["Si", 0.6175, 0.38, 0.0407], ["Si", 0.8759, 0.1276, 0.0402], ["Si", 0.626, 0.8831, 0.0412], ["Si", 0.8729, 0.6233, 0.0458], ["Si", 0.0272, 0.2232, 0.996], ["Si", 0.233, 0.0101, 0.999], ["Si", 0.0167, 0.7268, 0.0035], ["Si", 0.226, 0.5272, 0.0024], ["Si", 0.514, 0.2384, 0.9938], ["Si", 0.7267, 0.0324, 0.9963], ["Si", 0.5199, 0.7339, 0.0005], ["Si", 0.7273, 0.5272, 0.0009], ["Ga", 0.4238, 0.1187, 0.7976], ["Al", 0.2666, 0.1766, 0.8598], ["O", 0.4819, 0.6966, 0.8231], ["O", 0.8238, 0.6273, 0.6145], ["O", 0.3539, 0.5242, 0.7832], ["O", 0.2886, 0.7937, 0.7149], ["O", 0.1553, 0.0794, 0.8825], ["Al", 0.0724, 0.2997, 0.6244], ["O", 0.3941, 0.4746, 0.8743], ["O", 0.8423, 0.4263, 0.8631], ["Al", 0.2257, 0.1015, 0.6674], ["Al", 0.2323, 0.4926, 0.7483], ["Al", 0.0538, 0.213, 0.8972], ["O", 0.2387, 0.0043, 0.6232], ["Al", 0.9541, 0.7818, 0.9076], ["O", 0.1413, 0.5016, 0.8353], ["Al", 0.8406, 0.3921, 0.6708], ["Al", 0.8683, 0.3581, 0.5129], ["Al", 0.3048, 0.3791, 0.6745], ["O", 0.8392, 0.8664, 0.8755], ["O", 0.1968, 0.4005, 0.6311], ["O", 0.6247, 0.6314, 0.9874], ["O", 0.8198, 0.2289, 0.5496], ["Al", 0.7331, 0.7893, 0.7493], ["Al", 0.6574, 0.2435, 0.5293], ["O", 0.4606, 0.275, 0.9411], ["O", 0.3277, 0.5221, 0.5642], ["Ga", 0.9487, 0.5738, 0.7442], ["O", 0.2756, 0.7875, 0.4931], ["O", 0.2497, 0.72, 0.8195], ["O", 0.3464, 0.8905, 0.8763], ["O", 0.9478, 0.785, 0.9624], ["O", 0.0117, 0.0153, 0.5783], ["Al", 0.5363, 0.9549, 0.6086], ["O", 0.7805, 0.9726, 0.5468], ["O", 0.5793, 0.4706, 0.8079], ["Al", 0.9274, 0.6755, 0.6643], ["O", 0.9666, 0.6897, 0.8078], ["Ga", 0.1652, 0.0814, 0.5708], ["O", 0.6031, 0.372, 0.5615], ["Al", 0.5715, 0.4891, 0.6737], ["Al", 0.2906, 0.5564, 0.8361], ["O", 0.1196, 0.6122, 0.7498], ["Ga", 0.7974, 0.9317, 0.6597], ["O", 0.1315, 0.116, 0.9867], ["O", 0.9779, 0.4279, 0.4822], ["Al", 0.9331, 0.6066, 0.5658], ["O", 0.8212, 0.0837, 0.6315], ["O", 0.4595, 0.3936, 0.6492], ["O", 0.2883, 0.4711, 0.9594], ["Al", 0.8592, 0.8089, 0.8235], ["O", 0.4252, 0.883, 0.5715], ["O", 0.1732, 0.805, 0.5832], ["Al", 0.5112, 0.5856, 0.7731], ["Al", 0.9695, 0.9913, 0.7542], ["O", 0.4512, 0.8843, 0.6539], ["Al", 0.9159, 0.1567, 0.6718], ["Al", 0.4523, 0.241, 0.6219], ["O", 0.5952, 0.8539, 0.8806], ["Al", 0.3799, 0.1865, 0.5232], ["O", 0.6334, 0.1148, 0.4471], ["O", 0.8381, 0.4786, 0.5511], ["O", 0.277, 0.956, 0.9514], ["O", 0.944, 0.4379, 0.7791], ["Al", 0.8609, 0.8745, 0.5131], ["Al", 0.5452, 0.7899, 0.6887], ["O", 0.7065, 0.1182, 0.8723], ["O", 0.779, 0.7752, 0.4824], ["O", 0.8498, 0.9073, 0.7781], ["O", 0.3332, 0.2169, 0.6622], ["O", 0.7527, 0.2773, 0.7945], ["O", 0.0866, 0.6764, 0.6617], ["O", 0.092, 0.8284, 0.8864], ["O", 0.6294, 0.6212, 0.45], ["O", 0.4816, 0.4837, 0.4916], ["Al", 0.0175, 0.8528, 0.5916], ["O", 0.1221, 0.6199, 0.4601], ["Al", 0.4621, 0.8999, 0.9182], ["O", 0.5652, 0.7176, 0.7414], ["O", 0.2942, 0.2708, 0.4864], ["O", 0.7389, 0.3048, 0.4818], ["O", 0.7019, 0.4292, 0.6447], ["O", 0.9164, 0.6304, 0.8884], ["Al", 0.5575, 0.1791, 0.8959], ["O", 0.6262, 0.3237, 0.8777], ["O", 0.4655, 0.7842, 0.9554], ["O", 0.3015, 0.5308, 0.6982], ["Al", 0.3359, 0.3772, 0.92], ["O", 0.5812, 0.4599, 0.7298], ["O", 0.5126, 0.2181, 0.7655], ["O", 0.7215, 0.7363, 0.8065], ["O", 0.9929, 0.2581, 0.9462], ["O", 0.5406, 0.1119, 0.6163], ["O", 0.2093, 0.338, 0.7298], ["O", 0.9691, 0.9601, 0.4847], ["O", 0.2853, 0.0503, 0.5319], ["Al", 0.2343, 0.675, 0.6813], ["O", 0.6041, 0.5948, 0.5752], ["O", 0.4283, 0.1587, 0.8568], ["Al", 0.2005, 0.9314, 0.9017], ["Al", 0.6104, 0.3426, 0.7731], ["Al", 0.7955, 0.5303, 0.9038], ["Al", 0.8545, 0.0839, 0.5745], ["Al", 0.1135, 0.7332, 0.7901], ["O", 0.3116, 0.6925, 0.6304], ["O", 0.104, 0.8901, 0.7682], ["Al", 0.243, 0.383, 0.5743], ["O", 0.9175, 0.3089, 0.6317], ["O", 0.1261, 0.2538, 0.5726], ["O", 0.5867, 0.6504, 0.6598], ["O", 0.5408, 0.0364, 0.9217], ["O", 0.0811, 0.1743, 0.6615], ["Al", 0.3167, 0.8539, 0.6154], ["O", 0.2256, 0.066, 0.7231], ["Al", 0.3629, 0.9055, 0.5166], ["O", 0.6365, 0.1536, 0.9852], ["O", 0.6691, 0.8592, 0.6171], ["O", 0.9136, 0.0166, 0.7021], ["O", 0.5319, 0.1574, 0.5231], ["Al", 0.6699, 0.6994, 0.6122], ["Al", 0.2565, 0.9192, 0.746], ["Al", 0.1703, 0.1965, 0.7555], ["O", 0.924, 0.516, 0.6876], ["O", 0.6846, 0.8771, 0.7021], ["O", 0.9383, 0.7649, 0.5514], ["O", 0.1217, 0.6276, 0.9866], ["O", 0.8556, 0.7059, 0.7213], ["O", 0.2561, 0.1772, 0.8023], ["O", 0.3737, 0.9464, 0.7872], ["Al", 0.712, 0.4688, 0.5875], ["O", 0.1221, 0.1267, 0.455], ["O", 0.9453, 0.2177, 0.8563], ["Al", 0.7066, 0.9718, 0.8993], ["O", 0.7713, 0.9773, 0.9506], ["Al", 0.5579, 0.462, 0.864], ["O", 0.0831, 0.5533, 0.5742], ["Al", 0.4904, 0.4985, 0.5463], ["Al", 0.6218, 0.7213, 0.8518], ["Al", 0.3752, 0.8213, 0.8268], ["O", 0.3659, 0.2754, 0.5735], ["Al", 0.2145, 0.6409, 0.5865], ["O", 0.2155, 0.2962, 0.8927], ["Al", 0.7862, 0.2621, 0.8556], ["Ga", 0.9757, 0.5185, 0.8418], ["O", 0.9237, 0.8317, 0.6394], ["O", 0.4688, 0.9502, 0.4792], ["Al", 0.8949, 0.2838, 0.7673], ["O", 0.6497, 0.5872, 0.8825], ["O", 0.0114, 0.1583, 0.7644], ["O", 0.8533, 0.273, 0.7101], ["O", 0.7834, 0.4793, 0.9554]]}, "definitions": "The barrier for holes is the channel's valence edge less the insulator's, and that for electrons is the insulator's conduction edge less the channel's. By our own rule, the glass's valence edge passes over one filled level for every 20 anions, which in oxides usually puts it 0.2 to 0.7 eV under the highest, and with nitrogen can put it further. Its conduction edge passes over up to as many empty levels that are spread over fewer than ten atoms.", "run_times": ["r²SCAN and HSE06 on the channel's crystal in our DFT code (8 atoms): 26 s on 16 vCPUs (Intel Xeon).", "melt, quench and vibrations of the glass with PET-MAD, 6 runs (125 atoms): 2,882 to 3,469 s each on 4 vCPUs (AMD EPYC).", "r²SCAN relaxation of the glass in our DFT code, 6 runs (125 atoms): 82 to 259 s each on 16 vCPUs (AMD EPYC).", "levels of the glass in our DFT code, once with HSE06 and twice with dielectric-dependent PBE0, 6 runs (125 atoms): 186 to 327 s each on 16 vCPUs (AMD EPYC).", "melt and quench of the insulator on the channel with PET-MAD, 10 runs (239 atoms): 1,036 to 1,414 s each on 16 vCPUs (AMD EPYC).", "r²SCAN relaxation of the stack in our DFT code, 10 runs (239 atoms): 105 to 224 s each on 16 vCPUs (Intel Xeon)."]}